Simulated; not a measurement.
{"formula": "NaMgMn2O4", "space_group": "P-1", "property": "relaxed structure and formation energy", "method": {"name": "r²SCAN+U (U = 1.7 eV on Mn)", "program": "dft", "known_error": "On oxides and halides with a U in our tests, it missed measured formation enthalpies by 0.03 eV per atom and volumes by 1% on average. Its competing phases and elements may have used any of our builds. Put on one zero, their energies agreed within 0.13 meV per atom in nine of ten, but about one magnetic run in fifty ended in another state."}, "notes": ["A learned potential took the relaxation's first steps, and DFT finished it. No distortion of lower symmetry was looked for, except any that an order of spins or orbitals brings, so the crystal may be unstable against one.", "The hull is built from a list of measured and predicted phases of these elements, in the same method. Most of those were relaxed by a learned potential and then loosely by DFT, which in a few left the potential's cell as it was.", "The energies of the metals with a U, and of O₂, F₂ and Cl₂, each have a shift that is fitted to measured formation enthalpies.", "A label such as Mn1 counts that element's sites, in the structure's order.", "The formation energy is relative to bcc Na, hcp Mg, Mn's fitted energy and O₂'s fitted energy.", "Our list of phases has no other structure of this formula, so none was compared.", "The relaxed crystal is itself among the listed phases, one from the Materials Project.", "Its gap is called direct or indirect in the zone of the magnetic cell, which is twice as large as the crystal's primitive cell and folds its bands.", "In our tests on oxides of divalent Mn or Ni, the gap in r²SCAN with a U was mostly too narrow, by up to 1.8 eV.", "r²SCAN+U can choose the wrong magnetic order, or give one to a crystal that really has none."], "caution": "Some of these results are doubtful; see the notes after them.", "values": {"formation_energy_eV_per_atom": -2.246, "energy_above_hull_meV_per_atom": 33, "band_gap_eV": 1.5, "gap_is_direct": false, "least_direct_gap_eV": 1.87, "density_g_per_cm3": 4.43, "volume_Å3_per_atom": 10.36, "magnetic_order": "antiferromagnetic", "kind_of_order_is_decided_in_this_method": true, "net_moment_μB_per_formula_unit": 0.0, "dimensions_of_bonding": 3, "is_polar": false, "nearest_neighbours_Å": {"Mn–O": 1.93, "Mg–O": 2.09, "Na–O": 2.29}, "neighbours": {"Na": "6 O (2 at 2.29, 2 at 2.30 and 2 at 2.33 Å) [NaO₆ octahedron, angles 84 to 96°]", "Mg": "6 O (2 at 2.09, 2 at 2.10 and 2 at 2.22 Å) [MgO₆ octahedron, angles 81 to 99°]", "Mn1": "6 O (4 at 2.18 and 2 at 2.35 Å) [MnO₆ octahedron, angles 80 to 100°]", "Mn2": "6 O (2 at 1.93, 2 at 1.98 and 2 at 2.28 Å) [MnO₆ octahedron, uneven bonds, angles 86 to 94°]", "O1": "3 Mn (1 at 1.98, 1 at 2.18 and 1 at 2.35 Å), 2 Mg at 2.09 and 2.22 Å and 1 Na at 2.29 Å", "O2": "3 Mn (1 at 1.93, 1 at 2.18 and 1 at 2.28 Å), 1 Mg at 2.10 Å and 2 Na at 2.30 and 2.33 Å"}, "shortest_distances_of_other_pairs_Å": {"Na–Mn": 2.99, "Mg–Mn": 2.99, "Na–Mg": 3.04, "Mn–Mn": 3.04, "Na–Na": 3.1, "Mg–Mg": 3.1}, "lowest_mixture_of_other_formulas": [{"formula": "NaMnO2", "space_group": "Pmmn", "share_of_atoms": 0.5, "formation_energy_eV_per_atom": -2.05, "structure_is_from": "the Materials Project"}, {"formula": "MgO", "space_group": "Fm-3m", "share_of_atoms": 0.25, "formation_energy_eV_per_atom": -3.047, "structure_is_from": "the Materials Project"}, {"formula": "MnO", "space_group": "Fm-3m", "share_of_atoms": 0.25, "formation_energy_eV_per_atom": -1.97, "structure_is_from": "the Materials Project"}], "energy_above_that_mixture_meV_per_atom": 33}, "structure": {"cell": {"a": 3.097, "b": 5.25, "c": 5.348, "alpha": 107.21, "beta": 92.16, "gamma": 92.4}, "sites": [["Na", "1a", 0, 0, 0], ["Mg", "1f", 0.5, 0, 0.5], ["Mn", "1e", 0.5, 0.5, 0], ["Mn", "1g", 0, 0.5, 0.5], ["O", "2i", 0.0034, 0.2569, 0.7199], ["O", "2i", 0.4553, 0.7301, 0.7219]], "relaxed_in": "r²SCAN+U (U = 1.7 eV on Mn)", "before_relaxation": {"source": "a calculated one from the Materials Project", "space_group": "P-1", "cell": {"a": 3.152, "b": 5.307, "c": 5.418, "alpha": 107.3, "beta": 91.87, "gamma": 92.43}, "sites": [["Na", "1a", 0, 0, 0], ["Mg", "1f", 0.5, 0, 0.5], ["Mn", "1e", 0.5, 0.5, 0], ["Mn", "1g", 0, 0.5, 0.5], ["O", "2i", 0.0006, 0.2587, 0.722], ["O", "2i", 0.456, 0.731, 0.7213]]}}, "notes_on_the_results": {"notes": ["Through its 6 O, Na shares edges with 2 Na, 4 Mg and 6 Mn, and corners with 6 Mn. Through its 6 O, Mg shares edges with 4 Na, 2 Mg and 6 Mn, and corners with 6 Mn. Through its 6 O, Mn1 shares edges with 4 Na, 2 Mg and 6 Mn, and corners with 6 Mg. Through its 6 O, Mn2 shares edges with 2 Na, 4 Mg and 6 Mn, and corners with 6 Na.", "Occupations of the d shells' natural orbitals, out of 1 for each spin, with U = 1.7 eV on Mn: Mn1, majority 1.00 × 3, 0.99 × 2 and minority 0.11, 0.08, 0.04, 0.03 × 2; Mn2, majority 1.00 × 3, 0.98, 0.47 and minority 0.25, 0.15, 0.08 × 2, 0.06.", "The electrons with a U may settle in several states, and this is the lowest that a search found in this cell."]}, "run_times": {"relaxation_and_ground_state": ["r²SCAN+U single point, 20 runs (spin-polarised): from 10 s (8 atoms, 80 k-points, light settings) to 40 s (16 atoms, 48 k-points, light settings) on 4 vCPUs (Intel Xeon), summing to 5.8 min.", "r²SCAN+U single point, 2 runs (spin-polarised): 18 s (16 atoms, 252 k-points) and 19 s (8 atoms, 480 k-points) on 16 vCPUs (Intel Xeon).", "r²SCAN+U search for the lowest filling of the orbitals, 2 runs (spin-polarised, light settings): 16 s (16 atoms, 18 k-points) and 20 s (8 atoms, 40 k-points) on 4 vCPUs (Intel Xeon).", "r²SCAN+U relaxation, 2 runs (spin-polarised): 14 s (8 atoms, 120 k-points, 7 steps) and 15 s (16 atoms, 64 k-points, 8 steps) on 16 vCPUs (Intel Xeon).", "r²SCAN+U single point with band energies, 2 runs (16 atoms, 252 k-points, spin-polarised): 23 s (bands at 22 k-points) and 38 s (bands at 204 k-points) on 16 vCPUs (Intel Xeon).", "Together these used 60 vCPU-minutes."]}}